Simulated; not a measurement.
{"formula": "Sr2NpZrO6", "space_group": "C2/m", "property": "relaxed structure and formation energy", "method": {"name": "r²SCAN", "program": "dft", "known_error": "On compounds of Pa to Cm in our tests, with or without rVV10, it missed over 50 measured formation enthalpies by 0.07 to 0.08 eV per atom and 147 volumes by 2.2% on average."}, "notes": ["A learned potential took the relaxation's first steps, and DFT finished it. No distortion of lower symmetry was looked for, except any that an order of spins or orbitals brings, so the crystal may be unstable against one.", "The values with spin–orbit coupling rest on a further run, with no atom moved and the spins started along c. All the others leave it out. With Pa to Cm we haven't tested the coupling's effect on the formation energy against measurement, and it can differ much between functionals and between programs.", "The hull is built from a list of measured and predicted phases of these elements, in the same method. Most of those were relaxed by a learned potential and then loosely by DFT, which in a few left the potential's cell as it was.", "In our tests the cohesive energies of 22 transition metals missed by 0.4 eV per atom on average, and a compound carries its elements' errors in proportion.", "In our tests the cohesive energies of Th to Cm missed by up to 1 eV per atom.", "A label such as O1 counts that element's sites, in the structure's order.", "Our list of phases has no other structure of this formula, so none was compared.", "A partly filled 5f shell has several states in r²SCAN, and a calculation can end in one that is up to 0.1 eV per atom above the lowest, with another gap and another ranking of the magnetic orders.", "The moments on neptunium are the spins alone, without the orbital moment, which opposes the spin and is usually as large or larger. The real moments on neptunium, and their order, may be quite different, or they may vanish.", "Neptunium has no stable isotope, so this crystal is radioactive.", "Its gap is called direct or indirect in the zone of the magnetic cell, which is twice as large as the crystal's primitive cell and folds its bands. r²SCAN puts the filled 5f levels of neptunium too high and the empty ones too low, so the real gap may be much wider than r²SCAN's, as it was by 1.5 to 2 eV in our tests of three dioxides.", "r²SCAN can choose the wrong magnetic order, or give one to a crystal that really has none."], "values": {"formation_energy_eV_per_atom": -3.49, "energy_above_hull_meV_per_atom": 23, "cohesive_energy_eV_per_atom": 6.56, "band_gap_eV": 1.78, "gap_is_direct": true, "least_direct_gap_eV": 1.78, "density_g_per_cm3": 6.66, "volume_Å3_per_atom": 14.95, "magnetic_order": "antiferromagnetic", "kind_of_order_is_decided_in_this_method": true, "net_moment_μB_per_formula_unit": 0.0, "formation_energy_with_spin_orbit_eV_per_atom": -3.491, "band_gap_with_spin_orbit_eV": 1.7, "dimensions_of_bonding": 3, "is_polar": false, "nearest_neighbours_Å": {"Zr–O": 2.1, "Np–O": 2.23, "Sr–O": 2.5}, "neighbours": {"Sr": "7 O (5 at 2.50 to 2.61 and 2 at 3.07 Å) [4 more O at 3.34 to 3.41 Å]", "Np": "6 O (4 at 2.23 and 2 at 2.24 Å) [NpO₆ octahedron, angles 86 to 94°]", "Zr": "6 O (4 at 2.10 and 2 at 2.12 Å) [ZrO₆ octahedron]", "O1": "1 Zr at 2.12 Å, 1 Np at 2.24 Å and 3 Sr (1 at 2.50 and 2 at 3.07 Å)", "O2": "1 Zr at 2.10 Å, 1 Np at 2.23 Å and 2 Sr at 2.60 and 2.61 Å"}, "shortest_distances_of_other_pairs_Å": {"Sr–Zr": 3.55, "Sr–Np": 3.58}, "lowest_mixture_of_other_formulas": [{"formula": "SrNpO3", "space_group": "Pnma", "share_of_atoms": 0.5, "formation_energy_eV_per_atom": -3.433, "structure_is_from": "OQMD"}, {"formula": "SrZrO3", "space_group": "Pnma", "share_of_atoms": 0.5, "formation_energy_eV_per_atom": -3.592, "structure_is_from": "the Materials Project"}], "energy_above_that_mixture_meV_per_atom": 23}, "structure": {"cell": {"a": 10.239, "b": 5.967, "c": 5.98, "beta": 125.07}, "sites": [["Sr", "4i", 0.2485, 0, 0.7311], ["Np", "2a", 0, 0, 0], ["Zr", "2d", 0, 0.5, 0.5], ["O", "4i", 0.2584, 0, 0.1583], ["O", "8j", 0.0569, 0.2557, 0.3156]], "relaxed_in": "r²SCAN", "before_relaxation": {"source": "a calculated one from the Open Quantum Materials Database", "space_group": "C2/m", "cell": {"a": 10.277, "b": 5.968, "c": 5.983, "beta": 125.23}, "sites": [["Sr", "4i", 0.2492, 0, 0.732], ["Np", "2a", 0, 0, 0], ["Zr", "2d", 0, 0.5, 0.5], ["O", "4i", 0.2596, 0, 0.1534], ["O", "8j", 0.0598, 0.2552, 0.318]]}}, "notes_on_the_results": {"notes": ["A run with spin–orbit coupling can settle in several states, so it was started both afresh and from the saved density of a run without the coupling. The start from the density gives the values with the coupling, since it ended 141 meV per Np atom below the fresh start, which had a gap of 1.38 eV. These starts can't rule out a still lower state. Each run that read the density was on the DFT code, and its time includes a repeat of the run that saved it.", "Through its 7 O, Sr shares edges with 4 Sr, 3 Np and 3 Zr, and corners with 2 Sr, 1 Np and 1 Zr. Through its 6 O, Np shares edges with 6 Sr, and corners with 2 Sr and 6 Zr. Through its 6 O, Zr shares edges with 6 Sr, and corners with 2 Sr and 6 Np.", "The formation energy is relative to fcc Sr (ferromagnetic in r²SCAN, unlike the real metal; the moments lower that metal by about 8 meV per Sr atom), α-Np, ω-Zr (lower in r²SCAN than its usual form) and O₂ molecules."]}, "run_times": {"relaxation_and_ground_state": ["The learned potential PET-OMat, first guess at the structure, which DFT may not use (10 atoms): 10 s on 4 vCPUs (AMD EPYC).", "r²SCAN single point, 7 runs: from 9 s (10 atoms, 4×4×4 k-mesh, light settings) to 47 s (20 atoms, 32 k-points, spin-polarised, light settings) on 4 vCPUs, summing to 3.5 min.", "r²SCAN single point, 5 runs (spin-polarised): from 22 s (10 atoms, 294 k-points) to 83 s (20 atoms, 147 k-points) on 16 vCPUs, summing to 3.4 min.", "r²SCAN relaxation (10 atoms, 4×4×4 k-mesh, spin-polarised, 6 steps): 50 s on 16 vCPUs (Intel Xeon).", "r²SCAN single point with band energies, 3 runs (20 atoms, spin-polarised): from 41 s (24 k-points, bands at 10 k-points) to 2.0 min (147 k-points, bands at 78 k-points) on 16 vCPUs (Intel Xeon), summing to 4.2 min.", "r²SCAN+SOC single point with band energies, 2 runs (20 atoms, 24 k-points): 1.8 min (bands at 10 k-points) and 15 min (with a search for the band edges over many further k-points) on 16 vCPUs (Intel Xeon).", "r²SCAN+SOC single point with band energies (20 atoms, 24 k-points, bands at 10 k-points): 6.8 min on 4 vCPUs (Intel Xeon).", "Together these used 7.3 vCPU-hours."]}}